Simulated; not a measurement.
{"step": "MoO2(acac)2* → MoO2(acac)* + acac*", "covered_by": "NH*, 16 in the cell, or 9.1 a nm²", "abbreviations": {"acac": "acetylacetonate, C5H7O2"}, "face": "Mo(110)", "about": "Part of a network of reactions for the thermal atomic layer deposition of Mo on itself. The slab was cut from the crystal at rev-vdW-DF2's lattice (a = 3.149 Å), and is 6.7 Å thick, with its lowest 50% of atoms held. In rev-vdW-DF2's tests of this slab with Cl, CO and an adatom, a finer k-mesh than the energies' moved an energy of adsorption by up to 0.03 eV (1.5%), a wider cell (where the site was the same) by 0.02 eV (0.8%), and more held layers by 0.02 eV (0.9%), where the percentages are of those energies' mean size. ", "method": "Plane-wave PAW DFT in our DFT code. rev-vdW-DF2 made the structures and vibrations, from starts that learned potentials proposed, and r²SCAN+rVV10, optB88-vdW and RPBE are single points on those structures. optB88-vdW is close kin to rev-vdW-DF2, so their agreement shows little. RPBE has no dispersion, so it binds large fragments too weakly, to the slab and to each other. A star marks what is adsorbed. Energies are electronic, with no zero-point energy unless they say so. PET-MAD ran with D3 dispersion. The slab is Mo100, with its lowest 50 atoms held, in a cell of 1.75 nm² by 27.5 Å, with a dipole correction. Its k-mesh is 2×2 shifted for structures and 3×3 for energies, which are extrapolated from a Gaussian smearing of 0.2 eV. Each energy had a search for lower electronic states. rev-vdW-DF2's also tested for a magnet, and the other methods have spin only where it found one. In a bond or a structure the slab's atoms are marked (s) and the layer's (l), and z is from the slab's highest atom under the layer alone. Atoms count as bonded within 1.22 times the sum of their covalent radii plus 0.1 Å, and hollows of different stacking aren't told apart. Wavenumbers are with the slab held still, so by the reduced mass the stretch of a bond to one of its atoms is too low, by up to about half where that atom is much the lighter. The layer is held still too, so the stretch of a heavy atom's bond to one of its light atoms can be several times too low. The layer's copies are spectators, and whatever the equation names is added to them. Every structure has that same count, which stay whole on the slab but are arranged anew, and its energy is taken against the layer alone, as its own search arranged it, which needn't be the lowest way. What is added can squeeze the spectators into the rest of a small cell, which can cost more than on a wide face at this coverage. Only a metal atom that is added, bare or in a complex, may bond to spectators, and not if one of its ligands is their like. Any other bond to one counts as another species, and so as another step. Whether such a layer would form, or last at a process's temperature, isn't tested here. Each reactant and product is at its lowest found, in a cell of its own with the whole layer. But MoO2(acac)2* was sought by landing the free molecule, so a lower form may lie behind a barrier. A path may pass through such a form, and the values still count from the given one.", "the_layer_alone_in_rev-vdW-DF2": {"copies_by_their_bonds": {"N to 3 Mo": 11, "N to 4 Mo": 5}}, "search": "The learned potential PET-MAD began 64 scans, tried tops in 112 further arrangements of the spectators, and refined the lowest. DFT tried 4 of its lowest paths, and a lower one may exist. Moves between sites, of the spectators too, are taken to be faster than the step.", "known_errors": ["Against 15 barriers of small molecules on Ru, Rh, Ir and NiAl, derived from measurements (three are those of functionals that match molecular beams, one of them RPBE), the mean absolute error was 0.41 eV (46% of the mean size) in rev-vdW-DF2, 0.50 (55%) in r²SCAN+rVV10, 0.35 (39%) in optB88-vdW and 0.16 (18%) in RPBE. On average rev-vdW-DF2 put the 7 from the gas 0.56 eV (77%) too low, the 5 splittings on the surface 0.29 eV (31%) too low and the 3 recombinations 0.28 eV (22%) too high. In rev-vdW-DF2, 29 differences between them of over 0.2 eV (0.87 on average) were 58% off, and 86% had the right sign. So rev-vdW-DF2 missed our pass mark (0.2 eV and 25%, with differences under 50% off and 85% right in sign). RPBE met it. Trends between faces are barely tested. No measured case had a halogen, a precursor or a large ligand, or was on Mo or a silicide.", "In all 26 whole reactions that were checked against tabulated enthalpies (of metal halides, carbonyls and RuO₄), all four methods put the way from the gaseous precursor to the film too far uphill, by a mean 1.6 to 1.9 eV a molecule (47% to 57% of the mean size). Their spread doesn't show this error, and how it's shared among the steps is unknown.", "That check is of clean faces. Among spectators only two values were checked, water's binding among O on Ru and CO's barrier to burning among O on Rh (with 0.44 of a layer, against the measured 0.5), and the mean absolute error was 0.18 eV (20% of the mean size) in rev-vdW-DF2, 0.33 (37%) in r²SCAN+rVV10, 0.18 (21%) in optB88-vdW and 0.27 (30%) in RPBE. These are too few for a pass.", "A lower arrangement may exist. A fragment that is no step's reactant has seldom had such a start.", "Of 161 random states and tops on covered faces, a search twice as long from another seed found one lower by over 0.1 eV for 29 (18%), by 1.12 eV at most, and only a higher one for 25. It found one for 1 of the 2 that had none.", "In 14 random cases with no spin in the narrower cells, VASP's r²SCAN+rVV10 gave the saddles' heights over their two ends within 0.008 eV of this program's on average (1.0% of their mean size), and 0.04 eV at worst."], "outcome": "On the lowest proposed path DFT couldn't converge this step's saddle, so the barrier is only an estimate, which may be too high or too low. The top is no stationary point: DFT relaxed it with its reacting coordinates held where PET-MAD's path was highest, and with springs on any other bond within the adsorbate that was about to part. ", "top_above_the_free_molecule_eV": {"clean": {"rev-vdW-DF2": -5.96, "r²SCAN+rVV10": -6.57, "optB88-vdW": -5.92, "RPBE": -2.52}}, "in_rev-vdW-DF2": {"apart": {"MoO2(acac)2*": "Mo to 4 Mo; C to 2 Mo; C to 1 Mo; O to 1 Mo; O to 3 Mo (×2)"}, "at_the_top": {"bonds_to_the_slab_Å": {"Mo1–Mo(s)": [2.55, 3.45], "C8–Mo(s)": [2.43, 2.55], "C10–Mo(s)": [2.42, 2.58, 2.66], "O15–Mo(s)": [2.04, 2.18], "O30–Mo(s)": [2.08, 2.1, 2.16], "O31–Mo(s)": [2.05, 2.16, 2.17]}, "own_bonds_Å": {"C2–C6": 1.52, "C6–O7": 1.24, "C6–C8": 1.49, "C8–C10": 1.52, "C10–C11": 1.52, "C10–O15": 1.44, "C16–C20": 1.5, "Mo1–O21": 1.97, "C20–O21": 1.31, "C20–C22": 1.4, "C22–C24": 1.4, "C24–C25": 1.5, "Mo1–O29": 2.02, "C24–O29": 1.31, "Mo1–O30": 2.01, "Mo1–O31": 1.95}, "bader_charge_e": -2.73, "bader_charges_e": {"Mo1": 1.71, "C2": -0.03, "C6": 0.9, "O7": -1.14, "C8": -0.32, "C10": 0.18, "C11": 0.03, "O15": -1.02, "C16": 0.03, "C20": 0.65, "O21": -1.1, "C22": -0.05, "C24": 0.65, "C25": 0.02, "O29": -1.14, "O30": -1.08, "O31": -1.11}, "work_function_eV": {"the_layer_alone": 3.08, "with_it": 3.11}, "to_the_nearest_spectators_Å": ["H5–H(l) 2.07", "H13–H(l) 2.09", "H5–H(l) 2.14"]}}, "doubts": ["The barrier to getting through the layer from the gas has no estimate here, and may be what limits this step.", "Some of these results are doubtful; see the notes after them."], "notes_on_the_results": {"doubts": ["In rev-vdW-DF2 1 of 4 starts of MoO2(acac)2* on the clean face didn't stay as they were. The lowest of those became MoO(acac)2* + O*, 0.04 eV below the given state, which may be short-lived."]}, "run_times": ["a search for a fragment's layers with the learned potential PET-MAD (158 atoms): 1,638 s on 16 vCPUs (AMD EPYC).", "anneals by molecular dynamics, and relaxations with a learned potential, and not DFT (132 atoms): 91 s on one shared H100.", "relaxations with a learned potential, and not DFT (132 atoms): 2 s on one shared H100.", "rev-vdW-DF2 relaxation of a slab in our DFT code, 5 runs (132 atoms): 108 to 246 s each on 16 vCPUs (AMD EPYC, Intel Xeon).", "rev-vdW-DF2 single point on a slab in our DFT code, with a search for lower electronic states, 2 runs (132 atoms): 95 to 400 s each on 16 vCPUs (AMD EPYC).", "a search for a fragment's poses with the learned potential PET-MAD (131 atoms): 2,301 s on 16 vCPUs (AMD EPYC).", "a search for a step's saddles with the learned potential PET-MAD, 2 runs (131 to 163 atoms): 2,277 to 11,164 s each on 16 vCPUs (AMD EPYC, Intel Xeon).", "a search for a fragment's poses among spectators with the learned potential PET-MAD (163 atoms): 3,270 s on 16 vCPUs (AMD EPYC).", "a run of our DFT code that needed more memory, 3 runs (132 to 163 atoms): 400 to 21,817 s each on 16 vCPUs (AMD EPYC, Intel Xeon).", "rev-vdW-DF2 search for a saddle and its ends in our DFT code, with the learned potential PET-MAD choosing the steps (163 atoms): 22,137 s on 32 vCPUs (AMD EPYC).", "rev-vdW-DF2 single point on a slab in our DFT code, with a search for lower electronic states, 2 runs (132 to 163 atoms): 460 to 561 s each on 32 vCPUs (AMD EPYC, Intel Xeon).", "r²SCAN+rVV10 single point on a slab in our DFT code, with a search for lower electronic states, 2 runs (132 to 163 atoms): 609 to 971 s each on 16 vCPUs (AMD EPYC, Intel Xeon).", "optB88-vdW single point on a slab in our DFT code, with a search for lower electronic states, 2 runs (132 to 163 atoms): 166 to 213 s each on 16 vCPUs (AMD EPYC).", "RPBE single point on a slab in our DFT code, with a search for lower electronic states, 2 runs (132 to 163 atoms): 135 to 140 s each on 16 vCPUs (AMD EPYC).", "rev-vdW-DF2 force constants of an adsorbate by finite differences in our DFT code, 5 runs (163 atoms): 3,038 to 8,465 s each on 16 vCPUs (AMD EPYC, Intel Xeon).", "rev-vdW-DF2 force constants of an adsorbate by finite differences in our DFT code (163 atoms): 1,979 s on 32 vCPUs (Intel Xeon)."]}